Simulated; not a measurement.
{"film": "amorphous ZrO₂", "gas": "H₂", "bond": "Zr–O", "reaction": "Zr–O + H₂ → Zr–H + H–O", "method": "Plane-wave PAW DFT in VASP 6.6.1, at Γ, in fixed periodic cells with one molecule and no spin. The learned potential PET-MAD, with D3(BJ), proposed paths from each bond's roomiest sides, chose the bonds that DFT repeats, and chose the optimiser's steps. r²SCAN+rVV10 converged every minimum and saddle on its own forces at 400 eV, and relaxed down both sides of each saddle. Vibrations, and the energies that an outcome or a doubt quotes, are also at those settings. The other energies are single points at those structures, at 600 eV and with harder PAW datasets for most non-metals, in r²SCAN+rVV10, r²SCAN, rev-vdW-DF2 and PBE0-D3(BJ), of which the last three may prefer other structures. The top and the products were also tried as a triplet and with opposed spins, in r²SCAN+rVV10.", "cells": "The film is modelled by 6 periodic cells, with no surface, which were chosen from 12 for a low energy and a wide gap. First the learned potential PET-MAD-S 1.6 quenched them from the melt at a median of about 70 K/ps, with springs to keep hot anions from pairing. r²SCAN, in an earlier build of our DFT code, then aged each by keeping whichever of over 100 local disturbances lowered it, and r²SCAN+rVV10 relaxed it to zero stress. This record uses 3 of them, with their atoms relaxed again in VASP.", "atoms_in_a_cell": {"O": 72, "Zr": 36}, "check_against_measurements": "These reactions missed our check against the literature, which is thin, and covers only H₂O and H₂ at Si–O, Ge–O, Si–Si and Si–N. With zero-point energies, r²SCAN+rVV10's lowest energies of reaction were 0.5 to 1.6 eV under four measured enthalpies, in silica, a sodium silicate and amorphous silicon, with one sign right. That mean error of 1.1 eV, or 530% of their size, misses both our first mark of 35% and the looser 0.3 eV that replaced it. Looking afterwards, we found each measured value between our lowest and typical ones, so these quickly made cells' most strained bonds are probably weaker than those that such measurements see. Only two of three measured orders were right, as H₂ came out harder to free from silicon than from its nitride. Two barriers met their mark of 25% on average, which says little: H₂'s release from silicon was 36% too high, and SiO₂'s typical barrier for H₂O matched a value that a model only extrapolates from the growth of cracks.", "known_errors": "In 14 such reactions of small molecules, all four functionals put the top too low against CCSD(T), by 0.16 to 0.23 eV on average (12 to 18%). So their agreement doesn't bound the error, and a rate may be 10³ to 10⁴ times too high at 25 °C, though tunnelling would raise the true one. Their energies of reaction were 0.03 to 0.05 eV off (4 to 8%). At 26 bonds in films, none of them a sulphide or selenide, our second DFT code agreed in r²SCAN+rVV10 to about 0.01 eV (1 to 2%). So did a 2×2×2 mesh, but for In₂O₃ and silicon's Si–Si, where it was 0.05 to 0.08 eV higher (3 to 13%). The search can miss the molecule's lowest pose near a bond, which leaves a barrier too low. The rest is by the learned potential. In a cell twice as wide, tops moved by 0.05 eV on average (3%) and products by 0.08 eV (13%), mostly down. The choice of random bonds leaves a typical value unsure by about 0.2 eV (11% of a top, and 27% of an energy of reaction), and a lowest value depends on these cells' few most strained bonds. The search is less sure in a film with a metal. In three of six such cases, twice the effort found a top or products 0.3 to 0.4 eV lower (about half the lowest values' mean size). It moved medians by up to 0.4 eV (45% of their mean size) for H₂O, and by up to 1.9 eV (160%) for HBr in Al₂O₃, so a large molecule's typical values in a dense film mean little.", "definitions": "The molecule H–Y splits across one of the film's bonds M–X, to give M–Y and X–H. Here M is Zr, X is O, and Y is the molecule's other H. At a metal, Y usually ends among several cations, of which M is only one and needn't be the nearest, so a film's different bonds can give much the same products. Energies over the free gas include the strain of making room in a cell of fixed volume, which a surface would spare, and which can outweigh the bonds' own energies in a dense film or for a large molecule. The molecule reacts alone, inside the film. A second molecule, a surface, a charge or a radical can lower the barrier greatly. Other reactions, as where H goes to an atom that isn't bonded to M, weren't searched, and may be easier or end lower. These products too may lie lower once they have moved further apart. The top is the path's highest saddle, and the barrier counts from the lowest minimum found before it, which is usually the intact molecule near the bond or bound to M. Its way through the film to that minimum isn't included, and may be the slower step. The potential also proposed other forms of the molecule and of the products near the path's two ends, and the ways between those and the path weren't followed. The energy of reaction is that of the products' lowest form found. Where the film relaxed lower once the gas was taken away, energies count from that. Rates are for one bond, by harmonic transition-state theory, with no tunnelling or back reaction. Only the molecule, M, X and X's own H vibrate, none more softly than 60 cm⁻¹. A prefactor goes with the barrier as given, and so holds the zero-point term. The rate at 1 bar is the rate once there times the chance that a molecule is there, in equilibrium with an ideal gas, and free energies have each gas at 1 bar. The film needn't last at these temperatures.", "search": "The cells have 702 such bonds. The potential searched 24 at random, and 24 more whose tops or products were their cell's lowest in a quicker look at the rest. At the random ones it found a saddle at 23 and products that didn't last at 1. Those counts aren't DFT's.", "summary_eV": {"the lowest top over the free gas": {"r²SCAN+rVV10": 0.85, "r²SCAN": 0.99, "rev-vdW-DF2": 0.92, "PBE0-D3(BJ)": 0.85, "note": "M and X stay bonded. The path's own end is only 0.05 eV under its top, so the way on to the products' lowest form may pass higher."}, "the barrier at the bond with the lowest top": {"r²SCAN+rVV10": 0.37, "r²SCAN": 0.38, "rev-vdW-DF2": 0.37, "PBE0-D3(BJ)": 0.41, "note": "M and X stay bonded. The path's own end is only 0.05 eV under its top, so the way on to the products' lowest form may pass higher."}, "the lowest energy of reaction": {"r²SCAN+rVV10": 0.39, "r²SCAN": 0.52, "rev-vdW-DF2": 0.5, "PBE0-D3(BJ)": 0.18, "note": "M and X stay bonded. With the gas taken from the path's start, the film relaxes to a form 0.16 eV over its first, so energies over the bare film may be too high by as much, and the barrier off by as much."}, "a typical top over the free gas": {"r²SCAN+rVV10": 2.24, "r²SCAN": 2.37, "rev-vdW-DF2": 2.27, "PBE0-D3(BJ)": 2.1, "note": "It's over 3 bonds. M and X stay bonded at 3 of them."}, "a typical barrier": {"note": "None is given at a metal, where it would mostly measure dragging a bound molecule from another cation to a crowded bond."}, "a typical energy of reaction": {"r²SCAN+rVV10": 1.45, "r²SCAN": 1.59, "rev-vdW-DF2": 1.51, "PBE0-D3(BJ)": 1.28, "note": "It's over 3 bonds. M and X stay bonded at 3 of them."}}, "methods_agree_on": {"the sign of the lowest energy of reaction": true, "the sign of a typical energy of reaction": true, "the order of the bonds' tops": false, "the order of their energies of reaction": true}, "bonds": [{"cell": 1, "atoms_M_and_X": [86, 2], "chosen_for": "being typical", "outcome": "The path has one saddle. The molecule rests on another atom than M, and the barrier includes its move from there, where it may split more easily. The products' lowest form is 0.16 eV under the path's own end. M and X stay bonded in the products.", "over_the_free_gas_and_the_bare_film_eV": {"before the top": {"r²SCAN+rVV10": 0.79, "r²SCAN": 0.91, "rev-vdW-DF2": 0.87, "PBE0-D3(BJ)": 0.62}, "top": {"r²SCAN+rVV10": 2.23, "r²SCAN": 2.37, "rev-vdW-DF2": 2.3, "PBE0-D3(BJ)": 2.01}, "products": {"r²SCAN+rVV10": 1.25, "r²SCAN": 1.38, "rev-vdW-DF2": 1.34, "PBE0-D3(BJ)": 1.01}}, "barrier_eV": {"r²SCAN+rVV10": 1.44, "r²SCAN": 1.46, "rev-vdW-DF2": 1.43, "PBE0-D3(BJ)": 1.39}, "r²SCAN+rVV10": {"zero-point_energies_to_add_eV": {"before the top": 0.2, "top": 0.2, "products": 0.23}, "top's_imaginary_wavenumber_with_the_rest_of_the_film_held_per_cm": 139, "bare_film": {"M's_neighbours_Å": "O 2.02, O 2.04, O 2.12, O 2.13, O 2.16, O 2.28, O 2.32", "X's_neighbours_Å": "Zr 2.02, Zr 2.09, Zr 2.12", "angles_at_X_from_M_degrees": [107, 145], "distances_Å": {"M–X": 2.02}, "Bader_charges": {"M": 2.66, "X": -1.3}, "gap_at_Γ_eV": {"r²SCAN+rVV10": 4.07, "PBE0-D3(BJ)": 5.95}}, "before the top": {"distances_Å": {"M–X": 2.03, "M–Y": 2.68, "Y–H": 0.76, "X–H": 2.58}, "Bader_charges": {"M": 2.66, "X": -1.29, "Y": -0.04, "H": 0.0}, "Y's_neighbours_Å": "H 0.76, Zr 2.29", "gap_at_Γ_eV": {"r²SCAN+rVV10": 4.07, "PBE0-D3(BJ)": 5.94}}, "top": {"distances_Å": {"M–X": 2.08, "M–Y": 2.51, "Y–H": 1.75, "X–H": 0.98}, "Bader_charges": {"M": 2.64, "X": -1.26, "Y": -0.56, "H": 0.57}, "other_bonds_changed": {"made": {"O–Zr": 1, "Zr–H(Y)": 1}, "parted": {"O(X)–Zr": 1, "O–Zr": 1}}, "gap_at_Γ_eV": {"r²SCAN+rVV10": 3.25, "PBE0-D3(BJ)": 4.89}}, "products": {"distances_Å": {"M–X": 2.12, "M–Y": 2.18, "Y–H": 3.3, "X–H": 0.98}, "Bader_charges": {"M": 2.62, "X": -1.33, "Y": -0.57, "H": 0.64}, "Y's_neighbours_Å": "Zr 2.17, Zr 2.18", "other_bonds_changed": {"made": {"Zr–H(Y)": 1}}, "gap_at_Γ_eV": {"r²SCAN+rVV10": 3.74, "PBE0-D3(BJ)": 5.41}}, "atoms_about_M_at_the_top_Å": "Zr(M) 0.00 0.00 0.00; O 0.32 -1.51 -1.36; O(X) 1.73 0.83 -0.81; O -1.83 0.23 -0.98; O -1.39 -0.80 1.36; O 0.74 0.70 1.92; O -0.38 2.19 0.24; H(H) 1.36 0.69 -1.71; O 1.22 -1.77 0.99; H(Y) -0.21 1.40 -2.08; Zr 1.58 2.95 -0.41; Zr -1.68 2.57 -1.46; O 3.68 -0.71 -0.85; O 1.53 -0.48 -3.67; O -1.16 -0.36 -4.06; O 0.32 3.85 -1.79; O 3.61 2.35 0.26; O 2.59 2.70 -2.31; O -2.98 1.72 -2.80; Zr 3.31 1.05 -3.34; O -0.18 2.66 -4.17; Zr 0.30 0.87 -4.90", "rates": {"25 °C": {"log10_prefactor_per_s": 12.7, "log10_rate_once_there_per_s": -11.7, "log10_rate_at_1_bar_per_s": -33.6, "its_range_over_the_methods": [-35.9, -29.9], "free_energy_of_reaction_eV": 1.79}, "400 °C": {"log10_prefactor_per_s": 12.7, "log10_rate_once_there_per_s": 1.9, "log10_rate_at_1_bar_per_s": -11.4, "its_range_over_the_methods": [-12.4, -9.7], "free_energy_of_reaction_eV": 2.31}, "900 °C": {"log10_prefactor_per_s": 12.7, "log10_rate_once_there_per_s": 6.5, "log10_rate_at_1_bar_per_s": -3.8, "its_range_over_the_methods": [-4.4, -2.9], "free_energy_of_reaction_eV": 3.0}}}}, {"cell": 1, "atoms_M_and_X": [89, 2], "chosen_for": "being typical", "outcome": "The path has one saddle. The products' lowest form is 0.50 eV under the path's own end. M and X stay bonded in the products.", "over_the_free_gas_and_the_bare_film_eV": {"before the top": {"r²SCAN+rVV10": 1.24, "r²SCAN": 1.36, "rev-vdW-DF2": 1.3, "PBE0-D3(BJ)": 1.07}, "top": {"r²SCAN+rVV10": 2.3, "r²SCAN": 2.43, "rev-vdW-DF2": 2.34, "PBE0-D3(BJ)": 2.16}, "products": {"r²SCAN+rVV10": 1.55, "r²SCAN": 1.7, "rev-vdW-DF2": 1.58, "PBE0-D3(BJ)": 1.43}}, "barrier_eV": {"r²SCAN+rVV10": 1.07, "r²SCAN": 1.08, "rev-vdW-DF2": 1.04, "PBE0-D3(BJ)": 1.09}, "r²SCAN+rVV10": {"zero-point_energies_to_add_eV": {"before the top": 0.2, "top": 0.16, "products": 0.27}, "top's_imaginary_wavenumber_with_the_rest_of_the_film_held_per_cm": 211, "bare_film": {"M's_neighbours_Å": "O 2.08, O 2.12, O 2.13, O 2.13, O 2.20, O 2.23, O 2.26", "X's_neighbours_Å": "Zr 2.02, Zr 2.09, Zr 2.12", "angles_at_X_from_M_degrees": [107, 108], "distances_Å": {"M–X": 2.12}, "Bader_charges": {"M": 2.68, "X": -1.3}, "gap_at_Γ_eV": {"r²SCAN+rVV10": 4.07, "PBE0-D3(BJ)": 5.95}}, "before the top": {"distances_Å": {"M–X": 2.17, "M–Y": 2.4, "Y–H": 0.75, "X–H": 2.23}, "Bader_charges": {"M": 2.66, "X": -1.31, "Y": 0.0, "H": -0.01}, "Y's_neighbours_Å": "H 0.75, Zr 2.40", "gap_at_Γ_eV": {"r²SCAN+rVV10": 4.05, "PBE0-D3(BJ)": 5.92}}, "top": {"distances_Å": {"M–X": 2.32, "M–Y": 2.2, "Y–H": 1.18, "X–H": 1.09}, "Bader_charges": {"M": 2.64, "X": -1.28, "Y": -0.45, "H": 0.47}, "other_bonds_changed": {"made": {"Zr–H(Y)": 1}}, "gap_at_Γ_eV": {"r²SCAN+rVV10": 3.53, "PBE0-D3(BJ)": 5.23}}, "products": {"distances_Å": {"M–X": 2.37, "M–Y": 1.98, "Y–H": 3.11, "X–H": 0.98}, "Bader_charges": {"M": 2.61, "X": -1.32, "Y": -0.49, "H": 0.59}, "Y's_neighbours_Å": "Zr 1.95, Zr 1.98", "other_bonds_changed": {"made": {"Zr–H(Y)": 1}}, "gap_at_Γ_eV": {"r²SCAN+rVV10": 3.68, "PBE0-D3(BJ)": 5.4}}, "atoms_about_M_at_the_top_Å": "Zr(M) 0.00 0.00 0.00; O -1.34 0.84 -1.36; O 1.02 1.85 0.18; O 1.13 -0.03 -1.87; O -1.96 -0.78 0.62; H(Y) 0.25 -2.01 0.86; O 2.04 -0.58 0.61; H(H) 0.31 -2.17 -0.31; O -0.24 0.53 2.20; O(X) -0.26 -1.96 -1.21; Zr -1.50 -2.93 0.42; Zr 1.40 -2.02 -2.57; O -1.10 -2.35 2.52; O 1.86 -3.61 -0.59; O 1.61 -3.42 2.47; O -1.30 -4.48 -0.93; O -0.16 -3.56 -3.32; O -0.36 -4.70 1.39", "rates": {"25 °C": {"log10_prefactor_per_s": 13.4, "log10_rate_once_there_per_s": -4.6, "log10_rate_at_1_bar_per_s": -34.1, "its_range_over_the_methods": [-36.3, -31.7], "free_energy_of_reaction_eV": 2.14}, "400 °C": {"log10_prefactor_per_s": 13.0, "log10_rate_once_there_per_s": 5.0, "log10_rate_at_1_bar_per_s": -11.6, "its_range_over_the_methods": [-12.6, -10.6], "free_energy_of_reaction_eV": 2.66}, "900 °C": {"log10_prefactor_per_s": 12.8, "log10_rate_once_there_per_s": 8.2, "log10_rate_at_1_bar_per_s": -4.0, "its_range_over_the_methods": [-4.6, -3.4], "free_energy_of_reaction_eV": 3.37}}}}, {"cell": 1, "atoms_M_and_X": [103, 34], "chosen_for": "low products", "outcome": "The path has one saddle. The barrier counts from another minimum of the molecule's, which lies 0.12 eV under the path's start. M and X stay bonded in the products.", "over_the_free_gas_and_the_bare_film_eV": {"before the top": {"r²SCAN+rVV10": 1.07, "r²SCAN": 1.19, "rev-vdW-DF2": 1.11, "PBE0-D3(BJ)": 0.94}, "top": {"r²SCAN+rVV10": 1.19, "r²SCAN": 1.3, "rev-vdW-DF2": 1.27, "PBE0-D3(BJ)": 0.96}, "products": {"r²SCAN+rVV10": 0.39, "r²SCAN": 0.52, "rev-vdW-DF2": 0.5, "PBE0-D3(BJ)": 0.18}}, "barrier_eV": {"r²SCAN+rVV10": 0.12, "r²SCAN": 0.11, "rev-vdW-DF2": 0.15, "PBE0-D3(BJ)": 0.03}, "r²SCAN+rVV10": {"zero-point_energies_to_add_eV": {"before the top": 0.21, "top": 0.19, "products": 0.26}, "top's_imaginary_wavenumber_with_the_rest_of_the_film_held_per_cm": 80, "bare_film": {"M's_neighbours_Å": "O 2.02, O 2.05, O 2.06, O 2.11, O 2.16, O 2.18", "X's_neighbours_Å": "Zr 2.14, Zr 2.16, Zr 2.18", "angles_at_X_from_M_degrees": [101, 102], "distances_Å": {"M–X": 2.16}, "Bader_charges": {"M": 2.65, "X": -1.35}, "gap_at_Γ_eV": {"r²SCAN+rVV10": 4.07, "PBE0-D3(BJ)": 5.95}}, "before the top": {"distances_Å": {"M–X": 2.1, "M–Y": 2.3, "Y–H": 0.76, "X–H": 3.48}, "Bader_charges": {"M": 2.63, "X": -1.33, "Y": 0.03, "H": -0.06}, "Y's_neighbours_Å": "H 0.76, Zr 2.30", "other_bonds_changed": {"made": {"O–Zr": 2}, "parted": {"O–Zr": 1}}, "gap_at_Γ_eV": {"r²SCAN+rVV10": 3.99, "PBE0-D3(BJ)": 5.84}}, "top": {"distances_Å": {"M–X": 2.25, "M–Y": 2.28, "Y–H": 0.84, "X–H": 1.45}, "Bader_charges": {"M": 2.65, "X": -1.3, "Y": -0.31, "H": 0.27}, "other_bonds_changed": {"made": {"O–Zr": 2, "Zr–H(Y)": 1}, "parted": {"O–Zr": 1}}, "gap_at_Γ_eV": {"r²SCAN+rVV10": 3.93, "PBE0-D3(BJ)": 5.77}}, "products": {"distances_Å": {"M–X": 2.36, "M–Y": 2.03, "Y–H": 2.28, "X–H": 0.97}, "Bader_charges": {"M": 2.62, "X": -1.36, "Y": -0.56, "H": 0.65}, "Y's_neighbours_Å": "Zr 2.03, Zr 2.05, Zr 2.21", "other_bonds_changed": {"made": {"O–Zr": 2, "Zr–H(Y)": 2}, "parted": {"O–Zr": 1}}, "gap_at_Γ_eV": {"r²SCAN+rVV10": 3.67, "PBE0-D3(BJ)": 5.42}}, "atoms_about_M_at_the_top_Å": "Zr(M) 0.00 0.00 0.00; O -0.57 0.01 1.94; O -1.43 -1.38 -0.47; O -1.18 1.69 -0.19; O 1.33 -1.45 0.79; O 1.21 -0.46 -1.79; H(H) 1.32 1.80 -0.24; O(X) 1.63 1.15 1.02; H(Y) 0.90 1.86 -0.96; Zr 0.75 1.50 2.90; Zr 3.19 -0.30 1.30; O 1.84 -0.31 3.17; Zr 2.74 0.78 -2.39; O 1.44 2.20 -3.12; O 0.15 4.09 0.11; O -1.07 3.00 -2.74; O 3.25 2.45 -1.29; Zr 1.63 3.71 -1.41; O 1.51 3.43 2.69; O 4.47 1.42 1.93", "rates": {"25 °C": {"log10_prefactor_per_s": 13.0, "log10_rate_once_there_per_s": 11.0, "log10_rate_at_1_bar_per_s": -15.8, "its_range_over_the_methods": [-17.6, -12.0], "free_energy_of_reaction_eV": 0.96}, "400 °C": {"log10_prefactor_per_s": 12.9, "log10_rate_once_there_per_s": 11.9, "log10_rate_at_1_bar_per_s": -3.5, "its_range_over_the_methods": [-4.3, -1.8], "free_energy_of_reaction_eV": 1.47}, "900 °C": {"log10_prefactor_per_s": 12.7, "log10_rate_once_there_per_s": 12.2, "log10_rate_at_1_bar_per_s": 0.6, "its_range_over_the_methods": [0.2, 1.6], "free_energy_of_reaction_eV": 2.15}}}, "doubts": ["Some of these results are doubtful; see the notes after them."], "notes_on_the_results": {"doubts": ["With the gas taken from the path's start, the film relaxes to a form 0.16 eV over its first, so energies over the bare film may be too high by as much, and the barrier off by as much."]}}, {"cell": 2, "atoms_M_and_X": [78, 67], "chosen_for": "being typical", "outcome": "The path has one saddle. M and X stay bonded in the products.", "over_the_free_gas_and_the_bare_film_eV": {"before the top": {"r²SCAN+rVV10": 1.48, "r²SCAN": 1.61, "rev-vdW-DF2": 1.5, "PBE0-D3(BJ)": 1.43}, "top": {"r²SCAN+rVV10": 2.17, "r²SCAN": 2.31, "rev-vdW-DF2": 2.18, "PBE0-D3(BJ)": 2.12}, "products": {"r²SCAN+rVV10": 1.54, "r²SCAN": 1.68, "rev-vdW-DF2": 1.6, "PBE0-D3(BJ)": 1.41}}, "barrier_eV": {"r²SCAN+rVV10": 0.69, "r²SCAN": 0.7, "rev-vdW-DF2": 0.68, "PBE0-D3(BJ)": 0.69}, "r²SCAN+rVV10": {"zero-point_energies_to_add_eV": {"before the top": 0.22, "top": 0.16, "products": 0.28}, "top's_imaginary_wavenumber_with_the_rest_of_the_film_held_per_cm": 293, "bare_film": {"M's_neighbours_Å": "O 1.94, O 2.11, O 2.13, O 2.16, O 2.23, O 2.31", "X's_neighbours_Å": "Zr 2.05, Zr 2.09, Zr 2.13", "angles_at_X_from_M_degrees": [110, 143], "distances_Å": {"M–X": 2.13}, "Bader_charges": {"M": 2.65, "X": -1.28}, "gap_at_Γ_eV": {"r²SCAN+rVV10": 4.16, "PBE0-D3(BJ)": 6.01}}, "before the top": {"distances_Å": {"M–X": 2.16, "M–Y": 2.24, "Y–H": 0.76, "X–H": 2.42}, "Bader_charges": {"M": 2.64, "X": -1.3, "Y": 0.0, "H": -0.01}, "Y's_neighbours_Å": "H 0.76, Zr 2.24", "other_bonds_changed": {"made": {"O–Zr": 2}}, "gap_at_Γ_eV": {"r²SCAN+rVV10": 3.93, "PBE0-D3(BJ)": 5.78}}, "top": {"distances_Å": {"M–X": 2.43, "M–Y": 1.98, "Y–H": 1.01, "X–H": 1.17}, "Bader_charges": {"M": 2.6, "X": -1.28, "Y": -0.42, "H": 0.42}, "other_bonds_changed": {"made": {"O–Zr": 3, "Zr–H(Y)": 1}}, "gap_at_Γ_eV": {"r²SCAN+rVV10": 3.53, "PBE0-D3(BJ)": 5.26}}, "products": {"distances_Å": {"M–X": 2.3, "M–Y": 1.89, "Y–H": 2.74, "X–H": 0.98}, "Bader_charges": {"M": 2.58, "X": -1.33, "Y": -0.49, "H": 0.65}, "Y's_neighbours_Å": "Zr 1.89, Zr 1.95", "other_bonds_changed": {"made": {"O–Zr": 2, "Zr–H(Y)": 1}, "parted": {"O–Zr": 1}}, "gap_at_Γ_eV": {"r²SCAN+rVV10": 3.14, "PBE0-D3(BJ)": 4.83}}, "atoms_about_M_at_the_top_Å": "Zr(M) 0.00 0.00 0.00; H(Y) 0.92 -1.50 0.91; O -0.53 -0.15 1.98; H(H) 1.66 -0.82 0.90; O 0.90 1.81 -0.56; O -1.47 1.51 0.40; O -1.54 -1.38 -0.69; O 1.00 -1.30 -1.47; O(X) 2.35 0.09 0.62; O -1.19 0.69 -2.46; Zr 1.91 -2.86 -0.44; O 0.13 -3.49 0.14; Zr 2.98 1.91 -0.36; O 2.88 -2.44 1.38; O 3.81 -1.53 -0.92; O 2.87 2.70 1.61; Zr 4.20 -0.89 1.14; O 0.74 -2.57 3.59; O 4.80 0.93 0.46; O 4.17 0.28 2.81", "rates": {"25 °C": {"log10_prefactor_per_s": 13.8, "log10_rate_once_there_per_s": 2.0, "log10_rate_at_1_bar_per_s": -31.9, "its_range_over_the_methods": [-34.2, -31.0], "free_energy_of_reaction_eV": 2.13}, "400 °C": {"log10_prefactor_per_s": 13.2, "log10_rate_once_there_per_s": 8.0, "log10_rate_at_1_bar_per_s": -10.7, "its_range_over_the_methods": [-11.7, -10.2], "free_energy_of_reaction_eV": 2.63}, "900 °C": {"log10_prefactor_per_s": 13.0, "log10_rate_once_there_per_s": 10.0, "log10_rate_at_1_bar_per_s": -3.5, "its_range_over_the_methods": [-4.1, -3.2], "free_energy_of_reaction_eV": 3.32}}}}, {"cell": 2, "atoms_M_and_X": [84, 45], "chosen_for": "a low top", "outcome": "The path has one saddle. The products' lowest form is 0.25 eV under the path's own end. M and X stay bonded in the products.", "over_the_free_gas_and_the_bare_film_eV": {"before the top": {"r²SCAN+rVV10": 0.48, "r²SCAN": 0.61, "rev-vdW-DF2": 0.55, "PBE0-D3(BJ)": 0.44}, "top": {"r²SCAN+rVV10": 0.85, "r²SCAN": 0.99, "rev-vdW-DF2": 0.92, "PBE0-D3(BJ)": 0.85}, "products": {"r²SCAN+rVV10": 0.54, "r²SCAN": 0.7, "rev-vdW-DF2": 0.6, "PBE0-D3(BJ)": 0.56}}, "barrier_eV": {"r²SCAN+rVV10": 0.37, "r²SCAN": 0.38, "rev-vdW-DF2": 0.37, "PBE0-D3(BJ)": 0.41}, "r²SCAN+rVV10": {"zero-point_energies_to_add_eV": {"before the top": 0.19, "top": 0.12, "products": 0.23}, "top's_imaginary_wavenumber_with_the_rest_of_the_film_held_per_cm": 337, "bare_film": {"M's_neighbours_Å": "O 2.05, O 2.07, O 2.12, O 2.14, O 2.17, O 2.18", "X's_neighbours_Å": "Zr 2.07, Zr 2.11, Zr 2.15", "angles_at_X_from_M_degrees": [126, 129], "distances_Å": {"M–X": 2.07}, "Bader_charges": {"M": 2.68, "X": -1.31}, "gap_at_Γ_eV": {"r²SCAN+rVV10": 4.16, "PBE0-D3(BJ)": 6.01}}, "before the top": {"distances_Å": {"M–X": 2.11, "M–Y": 2.39, "Y–H": 0.77, "X–H": 1.9}, "Bader_charges": {"M": 2.68, "X": -1.3, "Y": -0.05, "H": 0.03}, "Y's_neighbours_Å": "H 0.77, Zr 2.39, Zr 2.40", "other_bonds_changed": {"made": {"O–Zr": 1}}, "gap_at_Γ_eV": {"r²SCAN+rVV10": 4.1, "PBE0-D3(BJ)": 5.94}}, "top": {"distances_Å": {"M–X": 2.23, "M–Y": 2.24, "Y–H": 1.0, "X–H": 1.21}, "Bader_charges": {"M": 2.66, "X": -1.28, "Y": -0.46, "H": 0.42}, "other_bonds_changed": {"made": {"O–Zr": 1, "Zr–H(Y)": 1}}, "gap_at_Γ_eV": {"r²SCAN+rVV10": 3.9, "PBE0-D3(BJ)": 5.64}}, "products": {"distances_Å": {"M–X": 2.2, "M–Y": 2.04, "Y–H": 3.36, "X–H": 0.99}, "Bader_charges": {"M": 2.64, "X": -1.34, "Y": -0.56, "H": 0.66}, "Y's_neighbours_Å": "Zr 2.04, Zr 2.05", "other_bonds_changed": {"made": {"O–Zr": 2, "Zr–H(Y)": 1}}, "gap_at_Γ_eV": {"r²SCAN+rVV10": 3.63, "PBE0-D3(BJ)": 5.33}}, "atoms_about_M_at_the_top_Å": "Zr(M) 0.00 0.00 0.00; O 1.50 -0.87 -1.08; O -0.83 -1.66 0.92; O -2.03 0.65 -0.01; O 1.24 -0.22 1.74; H(H) 0.05 1.97 -0.93; O -0.91 -0.96 -1.79; O(X) 0.14 2.21 0.26; H(Y) -0.06 1.40 -1.74; O 2.74 1.44 0.11; Zr 2.02 3.25 0.60; O 0.45 0.87 -3.89; Zr -1.39 3.76 0.45; O -1.33 3.55 -1.60; O -2.70 0.84 -3.01; Zr -1.23 2.27 -3.30; O -1.16 3.16 2.69; O 0.43 4.48 1.37; O 1.19 4.55 -1.04", "rates": {"25 °C": {"log10_prefactor_per_s": 13.9, "log10_rate_once_there_per_s": 7.6, "log10_rate_at_1_bar_per_s": -8.9, "its_range_over_the_methods": [-11.3, -8.9], "free_energy_of_reaction_eV": 1.08}, "400 °C": {"log10_prefactor_per_s": 13.2, "log10_rate_once_there_per_s": 10.4, "log10_rate_at_1_bar_per_s": -0.4, "its_range_over_the_methods": [-1.5, -0.4], "free_energy_of_reaction_eV": 1.59}, "900 °C": {"log10_prefactor_per_s": 12.9, "log10_rate_once_there_per_s": 11.3, "log10_rate_at_1_bar_per_s": 2.4, "its_range_over_the_methods": [1.8, 2.4], "free_energy_of_reaction_eV": 2.27}}}, "doubts": ["Some of these results are doubtful; see the notes after them."], "notes_on_the_results": {"doubts": ["The path's own end is only 0.05 eV under its top, so the way on to the products' lowest form may pass higher."]}}, {"cell": 2, "atoms_M_and_X": [85, 17], "chosen_for": "a low top", "outcome": "The path has one saddle. The products' lowest form is 0.06 eV under the path's own end. M and X stay bonded in the products.", "over_the_free_gas_and_the_bare_film_eV": {"before the top": {"r²SCAN+rVV10": 0.27, "r²SCAN": 0.41, "rev-vdW-DF2": 0.32, "PBE0-D3(BJ)": 0.23}, "top": {"r²SCAN+rVV10": 0.87, "r²SCAN": 1.01, "rev-vdW-DF2": 0.93, "PBE0-D3(BJ)": 0.87}, "products": {"r²SCAN+rVV10": 0.42, "r²SCAN": 0.56, "rev-vdW-DF2": 0.53, "PBE0-D3(BJ)": 0.27}}, "barrier_eV": {"r²SCAN+rVV10": 0.6, "r²SCAN": 0.61, "rev-vdW-DF2": 0.61, "PBE0-D3(BJ)": 0.64}, "r²SCAN+rVV10": {"zero-point_energies_to_add_eV": {"before the top": 0.12, "top": 0.11, "products": 0.25}, "top's_imaginary_wavenumber_with_the_rest_of_the_film_held_per_cm": 702, "bare_film": {"M's_neighbours_Å": "O 2.01, O 2.01, O 2.12, O 2.21, O 2.28, O 2.31, O 2.69", "X's_neighbours_Å": "Zr 1.94, Zr 2.01", "angles_at_X_from_M_degrees": [150], "distances_Å": {"M–X": 2.01}, "Bader_charges": {"M": 2.67, "X": -1.24}, "gap_at_Γ_eV": {"r²SCAN+rVV10": 4.16, "PBE0-D3(BJ)": 6.01}}, "before the top": {"distances_Å": {"M–X": 2.01, "M–Y": 3.82, "Y–H": 0.74, "X–H": 2.09}, "Bader_charges": {"M": 2.67, "X": -1.23, "Y": -0.03, "H": 0.0}, "Y's_neighbours_Å": "H 0.74", "gap_at_Γ_eV": {"r²SCAN+rVV10": 4.14, "PBE0-D3(BJ)": 5.99}}, "top": {"distances_Å": {"M–X": 2.16, "M–Y": 2.23, "Y–H": 0.95, "X–H": 1.26}, "Bader_charges": {"M": 2.66, "X": -1.24, "Y": -0.42, "H": 0.39}, "other_bonds_changed": {"made": {"Zr–H(Y)": 1}}, "gap_at_Γ_eV": {"r²SCAN+rVV10": 3.7, "PBE0-D3(BJ)": 5.43}}, "products": {"distances_Å": {"M–X": 2.22, "M–Y": 1.95, "Y–H": 2.13, "X–H": 0.98}, "Bader_charges": {"M": 2.62, "X": -1.31, "Y": -0.52, "H": 0.64}, "Y's_neighbours_Å": "Zr 1.95, Zr 1.97", "other_bonds_changed": {"made": {"O–Zr": 1, "Zr–H(Y)": 1}}, "gap_at_Γ_eV": {"r²SCAN+rVV10": 3.5, "PBE0-D3(BJ)": 5.22}}, "atoms_about_M_at_the_top_Å": "Zr(M) 0.00 0.00 0.00; O -0.70 -1.36 -1.32; O -1.58 -0.28 1.29; O(X) 1.11 0.91 -1.61; H(H) 1.78 1.11 -0.56; H(Y) 1.91 1.08 0.38; O -0.51 2.12 0.63; O -1.67 0.99 -1.25; O 1.81 -1.37 0.42; O 0.71 0.32 2.49; Zr 2.68 -0.19 1.96; Zr 1.37 1.59 -3.44; O -0.41 0.30 -4.08; O -0.15 3.11 -2.78; O 3.70 -0.65 -1.91; O 3.34 1.70 2.03; O 3.46 1.78 -3.03", "rates": {"25 °C": {"log10_prefactor_per_s": 12.6, "log10_rate_once_there_per_s": 2.5, "log10_rate_at_1_bar_per_s": -9.1, "its_range_over_the_methods": [-11.5, -9.0], "free_energy_of_reaction_eV": 0.98}, "400 °C": {"log10_prefactor_per_s": 12.3, "log10_rate_once_there_per_s": 7.8, "log10_rate_at_1_bar_per_s": -0.4, "its_range_over_the_methods": [-1.5, -0.4], "free_energy_of_reaction_eV": 1.47}, "900 °C": {"log10_prefactor_per_s": 12.0, "log10_rate_once_there_per_s": 9.5, "log10_rate_at_1_bar_per_s": 2.5, "its_range_over_the_methods": [1.9, 2.5], "free_energy_of_reaction_eV": 2.14}}}}], "run_times": ["r²SCAN+rVV10 relaxation of the film alone, in VASP, 3 runs (108 atoms): 256 to 427 s each on 16 vCPUs (AMD EPYC, Intel Xeon).", "a search for the reaction's paths with the learned potential PET-MAD and D3(BJ), 3 runs (110 atoms): 5,096 to 7,265 s each on 8 vCPUs (AMD EPYC, Intel Xeon).", "r²SCAN+rVV10 search for the saddle and its two sides, in VASP, with the learned potential PET-MAD choosing the steps, 6 runs (110 atoms): 1,300 to 3,648 s each on 16 vCPUs (AMD EPYC, Intel Xeon).", "r²SCAN+rVV10 relaxation of the products, in VASP, with the learned potential PET-MAD choosing the steps, 6 runs (110 atoms): 269 to 489 s each on 16 vCPUs (AMD EPYC, Intel Xeon).", "single points in r²SCAN+rVV10, then rev-vdW-DF2, then r²SCAN, then PBE0-D3(BJ), in VASP, 21 runs (2 to 110 atoms): 162 to 8,502 s each on 16 vCPUs (AMD EPYC, Intel Xeon).", "r²SCAN+rVV10 vibrations of the reacting atoms, by finite differences, in VASP, 24 runs (108 to 110 atoms): 1,150 to 3,803 s each on 16 vCPUs (AMD EPYC, Intel Xeon).", "r²SCAN+rVV10 single points with no spin, opposed spins and as a triplet, in VASP, 12 runs (110 atoms): 652 to 1,291 s each on 16 vCPUs (AMD EPYC, Intel Xeon).", "r²SCAN+rVV10 relaxation of the film once the gas is taken out, in VASP, with the learned potential PET-MAD choosing the steps, 6 runs (108 atoms): 356 to 866 s each on 16 vCPUs (AMD EPYC, Intel Xeon).", "r²SCAN+rVV10 relaxation and vibrations of the free gas, in VASP (2 atoms): 198 s on 16 vCPUs (AMD EPYC)."]}